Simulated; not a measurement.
{"fragment": "NbCp(CO)3", "formula": "NbC8H5O3", "abbreviations": {"Cp": "cyclopentadienyl, C5H5"}, "face": "NbSi₂(10-12)", "about": "Part of a network of reactions for the thermal atomic layer deposition of NbSi2 on itself. The slab was cut from the crystal at rev-vdW-DF2's lattice (a = 4.810, c = 6.607 Å), and is 7.6 Å thick, with its lowest 52% of atoms held and Si outermost. In rev-vdW-DF2 it had the lowest surface energy, by only 1 to 3%, of 24 endings of 6 low-index faces that aren't polar, each in its smallest cell, at chemical potentials midway between those of the film's equilibria with its two neighbouring solids. In rev-vdW-DF2's tests of this slab with Cl, CO and an adatom, a finer k-mesh than the energies' moved an energy of adsorption by up to 0.006 eV (0.5%), a wider cell (where the site was the same) by 0.01 eV (1.0%), and more held layers by 0.03 eV (2.5%), where the percentages are of those energies' mean size.", "method": "Plane-wave PAW DFT. rev-vdW-DF2 made the structures and vibrations, from starts that learned potentials proposed, and r²SCAN+rVV10, optB88-vdW and RPBE are single points on those structures. optB88-vdW is close kin to rev-vdW-DF2, so their agreement shows little, and RPBE has no dispersion, so it binds large fragments too weakly. A star marks what is adsorbed. Each fragment is alone in its cell on a clean face, where a film that grows is crowded and rough. Energies are electronic, with no zero-point energy unless they say so. The slab is Nb36Si80, with its lowest 60 atoms held, in a cell of 2.05 nm² by 25 Å, with a dipole correction. Its k-mesh is 2×2 shifted for structures and 2×2 shifted for energies, which are extrapolated from a Gaussian smearing of 0.2 eV. Each energy had a search for lower electronic states. rev-vdW-DF2's also tested for a magnet, and the other methods have spin only where it found one. Free molecules and solids were relaxed in rev-vdW-DF2 too, in cells and meshes of their own, and each method has one cutoff for them and the slab. Atoms count as bonded within 1.22 times the sum of their covalent radii plus 0.1 Å, and hollows of different stacking aren't told apart. Wavenumbers are with the slab held still, so by the reduced mass the stretch of a bond to one of its atoms is too low, by up to about half where that atom is much the lighter.", "search": "The learned potential PET-MAD relaxed 112 starts, which were made by docking it at random sites. It then tried 96 changes to the lowest. Another learned potential relaxed 144 more starts. DFT relaxed 5 of the proposed structures.", "known_errors": ["Against 9 binding energies of H, O and small molecules on Ru, Rh and Ir, derived from measurements, the mean absolute error was 0.33 eV (29% of the mean size) in rev-vdW-DF2, 0.49 (43%) in r²SCAN+rVV10, 0.33 (29%) in optB88-vdW and 0.29 (25%) in RPBE. In rev-vdW-DF2, all of them were too strong. RPBE's error is mostly that of NH₃ and two alkanes, which it binds too weakly or not at all. In rev-vdW-DF2, 7 differences between them of over 0.2 eV (0.61 on average) were 25% off, and 100% had the right sign. So rev-vdW-DF2 missed our pass mark (0.2 eV and 25%, with differences under 50% off and 85% right in sign). Trends between faces are barely tested. No measured case had a halogen, a precursor or a large ligand, or was on Mo or a compound.", "In all 26 whole reactions that were checked against tabulated enthalpies (of metal halides, carbonyls and RuO₄), all four methods put the way from the gaseous precursor to the film too far uphill, by a mean 1.6 to 1.9 eV a molecule (47% to 57% of the mean size). Their spread doesn't show this error, and how it's shared among the steps is unknown.", "A random 75 early fragments were searched again, about three times as hard and from another seed. In rev-vdW-DF2 that found a state over 0.1 eV lower (3% of a mean formation energy) in 6 of them, by at most 0.8 eV. The larger ones among them had had about 50 to 65 starts on PET-MAD, where later ones have 112."], "first_starts_that_became_something_else_on_PET-MAD": {"NbCp(CO)2* + CO*": 11, "Nb(OCCO)Cp(CO)*": 3, "NbH(cyclo[CCHCHCHCH])(CO)3*": 1, "NbOCpC(CO)2*": 1, "others": 1}, "formation_energy_eV": {"reaction": "Nb(solid) + 8 CH4(g) + 3 H2O(g) → NbCp(CO)3* + 16.5 H2(g)", "rev-vdW-DF2": 8.6, "r²SCAN+rVV10": 9.94, "optB88-vdW": 8.26, "RPBE": 11.3, "range": "3.04 eV, 32% of their mean size (1.68 eV without RPBE)", "signs": "agree"}, "in_rev-vdW-DF2": {"bonded": "Nb to 1 Nb and 3 Si; C to 2 Nb and 1 Si; O to 1 Nb", "bonds_to_the_slab_Å": {"Nb1–Si(s)": [2.7, 2.72, 2.73], "Nb1–Nb(s)": [3.3], "C12–Nb(s)": [2.07, 2.35], "C12–Si(s)": [2.34], "O13–Nb(s)": [2.22]}, "own_bonds_Å": {"Nb1–C2": 2.44, "Nb1–C4": 2.44, "C2–C4": 1.43, "Nb1–C6": 2.43, "C4–C6": 1.43, "Nb1–C8": 2.43, "C6–C8": 1.42, "Nb1–C10": 2.43, "C2–C10": 1.42, "C8–C10": 1.42, "Nb1–C12": 2.75, "C12–O13": 1.25, "Nb1–C14": 2.07, "C14–O15": 1.16, "Nb1–C16": 2.06, "C16–O17": 1.16}, "bader_charge_e": -0.65, "bader_charges_e": {"Nb1": 1.44, "C2": -0.13, "C4": -0.14, "C6": -0.12, "C8": -0.12, "C10": -0.13, "C12": 0.08, "O13": -1.15, "C14": 0.73, "O15": -1.11, "C16": 0.74, "O17": -1.13}, "work_function_eV": {"clean": 4.98, "with_it": 4.45}, "d_band_centre_of_the_bonded_atoms_when_clean_eV": 0.6, "largest_move_of_a_slab_atom_Å": 1.4, "wavenumbers_cm-1": "47 60 67 78 96 105 110 114 146 156 165 300 325 330 331 337 362 392 412 430 440 468 492 512 597 601 809 816 823 828 841 905 915 1000 1002 1049 1052 1112 1246 1344 1356 1416 1417 1441 1902 1927 3119 3132 3140 3150 3158", "poses_and_their_eV_above_it_on_the_structures_mesh": [["Nb to 1 Nb and 3 Si; C to 2 Nb and 1 Si; O to 1 Nb", 0.0], ["Nb to 1 Nb and 2 Si; C to 2 Nb and 1 Si; O to 1 Nb", 0.21], ["Nb to 1 Nb and 2 Si; C to 2 Nb and 1 Si; O to 1 Nb; C to 1 Nb", 0.28], ["Nb to 1 Nb and 2 Si; C to 1 Nb and 1 Si; O to 1 Nb (×2); C to 2 Nb and 1 Si", 0.46], ["Nb to 2 Nb and 2 Si; C to 1 Nb and 2 Si; O to 1 Si; C to 2 Nb; O to 1 Nb", 0.48]], "structure_Å": "Nb1 0.00 0.00 1.67; C2 2.02 0.99 2.61; H3 2.87 1.24 1.97; C4 0.94 1.86 2.95; H5 0.83 2.90 2.65; C6 0.07 1.14 3.82; H7 -0.84 1.53 4.27; C8 0.61 -0.16 4.01; H9 0.18 -0.94 4.64; C10 1.81 -0.26 3.26; H11 2.46 -1.13 3.19; C12 2.18 -0.52 0.08; O13 3.09 -1.05 0.74; C14 -0.89 -1.80 2.17; O15 -1.44 -2.75 2.55; C16 -1.95 0.58 1.97; O17 -3.02 0.89 2.29; Nb(s) 1.10 0.43 -1.41; Si(s) -1.48 -0.59 -0.54; Si(s) 0.44 -2.07 -0.04; Si(s) -0.48 2.11 0.05; Nb(s) 4.18 -0.65 -1.16"}, "notes_on_the_results": {"doubts": ["It moves an atom of the slab by 1.4 Å, so it doesn't simply lie on the face as that was cut."]}, "run_times": ["a search for a fragment's poses with the learned potential PET-MAD (133 atoms): 1,456 s on 16 vCPUs (AMD EPYC).", "relaxations with a learned potential, and not DFT (133 atoms): 48 s on one shared H100.", "rev-vdW-DF2 relaxation of a slab, 6 runs (116 to 133 atoms): 73 to 623 s each on 16 vCPUs (AMD EPYC, Intel Xeon).", "rev-vdW-DF2 single point on a slab, with a search for lower electronic states, 3 runs (116 to 133 atoms): 48 to 345 s each on 16 vCPUs (AMD EPYC).", "r²SCAN+rVV10 single point on a slab, with a search for lower electronic states, 2 runs (116 to 133 atoms): 135 to 156 s each on 16 vCPUs (AMD EPYC).", "optB88-vdW single point on a slab, with a search for lower electronic states, 2 runs (116 to 133 atoms): 44 to 54 s each on 16 vCPUs (AMD EPYC).", "RPBE single point on a slab, with a search for lower electronic states, 2 runs (116 to 133 atoms): 40 to 42 s each on 16 vCPUs (AMD EPYC).", "rev-vdW-DF2 force constants of an adsorbate by finite differences in the DFT code, 3 runs (133 atoms): 799 to 1,841 s each on 16 vCPUs (AMD EPYC)."]}